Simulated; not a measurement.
{"material": "AlN with Y on 33.3% of the cation sites, as a (0001) film at -2% biaxial strain", "series": ["AlN with 16 X on cation sites, in a cell of 48 formula units, as a film at -2% strain: the element X changes", "AlN with n Y on cation sites, in a cell of 48 formula units, as a film at -2% strain: the number n changes", "AlN with 16 Y on cation sites, in a cell of 48 formula units, as a film: the strain changes"], "method": "Plane-wave PAW DFT in our DFT code, with static nuclei, in a neutral periodic cell of 48 formula units, Al32Y16N48. Structures were searched with the learned potential PET-MAD, which also proposed the steps, and relaxed on r²SCAN+rVV10's forces at the k-point (¼, ¼, ¼). Values in r²SCAN, PBEsol and LDA are each relaxed again in that functional, on its own lattice, and HSE06's are single points on the r²SCAN+rVV10 structures. Energies, gaps and charges are taken on four k-points that include Γ, after a search for lower electronic states, which also tries spin in the main method, and in the others if the gap is narrow. A gap is between the last filled and the first empty level there, a defect's included. The smooth cutoff is centred at 570 eV, or 510 eV in HSE06. The film is a bulk cell with no surfaces, whose plane is held at this strain from the same composition's stress-free wurtzite phase (positive is tensile). Its height is free. The cations are in one fixed quasi-random arrangement. Coordinations are Hoppe's effective ones, with their weighted bond lengths. The layered structure is the wurtzite's own cell, relaxed with each column's mean buckling held at zero, so it needn't be a minimum. Two cells' levels are lined up by the mean electrostatic potential at their N atoms. There is no vibrational, surface or interface energy.", "known_errors": ["The checks against measurements give mean differences, for r²SCAN+rVV10 unless another method is named. Our marks were set beforehand. A value's is in brackets, and changes between compositions or stresses have to be within 50% of their size, with 80% going the right way.", "The lattice constant a, against AlScN and GaScN films: 0.8% off on 13 values (mark 1%); the changes are 31% off; 9 of 9 go the right way. This met our marks.", "The ratio c/a, against AlScN, AlBN, GaScN and ZnMgO films: 0.9% off on 20 values (mark 1.5%); the changes are 33% off; 12 of 12 go the right way. This met our marks.", "The HSE06 gap, against AlScN, AlBN, AlYN and ZnMgO films: 12% off on 13 values (mark 10%); the changes are 39% off; 7 of 8 go the right way. This missed our marks.", "The dopant's share past which rock salt is lower than wurtzite, against where it first appears in films: 33% off on 4 values (mark 25%). This missed our marks. It's 49% against 35 to 40% in AlScN, 37% against 58% in ZnMgO, and 19% against 30% in AlCrN.", "Other dopants weren't checked, nor the effects of vacancies or strain.", "VASP's r²SCAN+rVV10 differs by 1% on 7 energies (of 339 meV per formula unit on average).", "In undoped crystals, on 33 energies (of 350 meV per formula unit on average), the differences from the RPA are 3% for r²SCAN+rVV10, 5% for r²SCAN, 9% for PBEsol, 6% for LDA and 4% for HSE06.", "A doped cell's stress-free phases are searched twice, the second time harder. So a lower form may remain.", "Another quasi-random arrangement of the dopants changed 36 energies between phases by 5% on average, and 27 meV per formula unit at most."], "energy_over_the_wurtzite_phase_meV_per_formula_unit": {"layered hexagonal (held flat)": {"r²SCAN+rVV10": 442.0, "r²SCAN": 436.1, "PBEsol": 409.5, "LDA": 424.1, "HSE06": 430.8, "methods_agree_on_the_sign": "yes"}}, "lowest_of_these": {"r²SCAN+rVV10": "wurtzite", "r²SCAN": "wurtzite", "PBEsol": "wurtzite", "LDA": "wurtzite", "HSE06": "wurtzite"}, "changes": {"from": "AlN with Y on 33.3% of the cation sites, as a (0001) film at 0% biaxial strain", "the layered hexagonal (held flat) phase's energy over the wurtzite phase's, in meV per formula unit": {"r²SCAN+rVV10": 107.4, "r²SCAN": 101.2, "PBEsol": 112.7, "LDA": 117.9, "HSE06": 105.1, "methods_agree_on_the_sign": "yes"}, "the wurtzite phase's gap, in eV": {"r²SCAN+rVV10": 0.08, "r²SCAN": 0.08, "PBEsol": 0.06, "LDA": 0.14, "HSE06": 0.07, "methods_agree_on_the_sign": "yes"}, "the wurtzite phase's last filled and first empty levels, in eV": {"HSE06": [-0.04, 0.03]}}, "phases": {"wurtzite": {"search": "PET-MAD relaxed 17 starts, of which 17 kept this phase, and r²SCAN+rVV10 refined 1.", "r²SCAN+rVV10": {"a_A": 3.279, "c_A": 5.28, "c_over_a": 1.61, "mean_u": 0.3832, "least_and_most_buckling_of_a_column_A": [0.33, 0.81], "volume_per_cation_site_A3": 24.58, "by_element": {"Al": {"coordination": 3.9, "bond_A": 1.909, "bader_charge_e": 2.48}, "Y": {"coordination": 4.0, "bond_A": 2.213, "bader_charge_e": 1.95}, "N": {"coordination": 3.4, "bond_A": 1.952, "bader_charge_e": -2.31}}, "mean_stress_in_the_plane_GPa": -5.2}, "r²SCAN": {"a_A": 3.283, "c_A": 5.291}, "PBEsol": {"a_A": 3.283, "c_A": 5.27}, "LDA": {"a_A": 3.258, "c_A": 5.227}, "gap_eV": {"r²SCAN+rVV10": 3.24, "r²SCAN": 3.27, "PBEsol": 2.74, "LDA": 2.82, "HSE06": 3.98}}, "layered hexagonal (held flat)": {"r²SCAN+rVV10": {"a_A": 3.279, "c_A": 5.19, "c_over_a": 1.583, "mean_u": 0.5, "least_and_most_buckling_of_a_column_A": [0.0, 0.0], "volume_per_cation_site_A3": 24.16, "by_element": {"Al": {"coordination": 3.4, "bond_A": 1.83, "bader_charge_e": 2.48}, "Y": {"coordination": 4.0, "bond_A": 2.181, "bader_charge_e": 1.96}, "N": {"coordination": 2.8, "bond_A": 1.864, "bader_charge_e": -2.31}}, "mean_stress_in_the_plane_GPa": -22.4}, "r²SCAN": {"a_A": 3.283, "c_A": 5.251}, "PBEsol": {"a_A": 3.283, "c_A": 5.089}, "LDA": {"a_A": 3.258, "c_A": 5.005}, "gap_eV": {"r²SCAN+rVV10": 2.45, "r²SCAN": 2.47, "PBEsol": 1.99, "LDA": 1.9, "HSE06": 3.13}, "last_filled_and_first_empty_levels'_shifts_from_the_wurtzite_phase_eV": {"HSE06": [0.48, -0.38]}}}, "r²SCAN+rVV10_structure_of_the_wurtzite_phase": {"cell_A": [[9.836, 0.0, 0.0], [0.0, 11.358, 0.0], [0.0, 0.0, 10.56]], "fractional_positions": {"Al": "0.9996 0.0161 0.9935; 0.1680 0.2414 0.9988; 0.9972 0.1562 0.2440; 0.9933 0.0131 0.5027; 0.1466 0.2570 0.5018; 0.9921 0.1711 0.7483; 0.1598 0.4123 0.7503; 0.9902 0.6748 0.2679; 0.1565 0.9312 0.2647; 0.9866 0.4961 0.5168; 0.9892 0.6694 0.7433; 0.1553 0.9201 0.7500; 0.3324 0.1699 0.2645; 0.5096 0.4061 0.2589; 0.5174 0.2500 0.4878; 0.3344 0.4932 0.0108; 0.5004 0.7442 0.9935; 0.5193 0.9229 0.2622; 0.5203 0.7501 0.5065; 0.5117 0.9078 0.7386; 0.8297 0.2444 0.9863; 0.6764 0.1575 0.2640; 0.6829 0.9955 0.5003; 0.8338 0.2481 0.5073; 0.6757 0.1599 0.7358; 0.8296 0.4118 0.7428; 0.6518 0.4982 0.9926; 0.8445 0.9221 0.2614; 0.6822 0.5020 0.5092; 0.8303 0.7514 0.5107; 0.6733 0.6682 0.7410; 0.8421 0.9238 0.7405", "Y": "0.1540 0.4062 0.2427; 0.9886 0.4900 0.9776; 0.1364 0.7598 0.0158; 0.1577 0.7585 0.4914; 0.3376 0.9892 0.0128; 0.5094 0.2565 0.0165; 0.3474 0.0049 0.4832; 0.3271 0.1612 0.7383; 0.5111 0.4119 0.7444; 0.3440 0.6747 0.2336; 0.3359 0.4901 0.4893; 0.3344 0.6752 0.7620; 0.6711 0.9993 0.9977; 0.8266 0.4086 0.2556; 0.8153 0.7569 0.9881; 0.6713 0.6711 0.2543", "N": "0.0004 0.0004 0.1835; 0.1658 0.2191 0.1808; 0.9907 0.1713 0.4325; 0.1328 0.4142 0.4496; 0.0005 0.0113 0.6846; 0.1381 0.2587 0.6823; 0.9998 0.1769 0.9338; 0.1862 0.4014 0.9435; 0.9890 0.5288 0.1849; 0.1481 0.7668 0.2360; 0.9720 0.6523 0.4482; 0.1450 0.9444 0.4372; 0.9957 0.4990 0.7060; 0.1419 0.7603 0.7052; 0.9844 0.6661 0.9163; 0.1489 0.9355 0.9292; 0.3421 0.0014 0.2377; 0.5081 0.2389 0.2285; 0.3268 0.2036 0.4454; 0.5381 0.4108 0.4386; 0.3337 0.9692 0.6955; 0.5211 0.2313 0.6659; 0.3283 0.1685 0.9467; 0.4896 0.4316 0.9467; 0.3507 0.4780 0.1988; 0.5161 0.7856 0.1648; 0.3604 0.6802 0.4469; 0.5383 0.9031 0.4376; 0.3136 0.4918 0.6957; 0.5246 0.7527 0.6811; 0.3313 0.6603 0.9864; 0.5059 0.8905 0.9141; 0.6791 0.0015 0.2137; 0.8329 0.2265 0.1730; 0.6792 0.1602 0.4440; 0.8334 0.4105 0.4675; 0.6745 0.9970 0.6847; 0.8332 0.2478 0.6877; 0.6775 0.1713 0.9138; 0.7963 0.4016 0.9268; 0.6474 0.4899 0.1727; 0.8527 0.7683 0.1990; 0.6760 0.6633 0.4615; 0.8443 0.9158 0.4475; 0.6909 0.5120 0.6846; 0.8328 0.7577 0.6941; 0.6402 0.6511 0.9230; 0.8565 0.9349 0.9183"}}, "run_times": ["one phase's search with PET-MAD, and its r²SCAN+rVV10 relaxations in our DFT code (96 atoms): 172 s on 4 vCPUs (AMD EPYC).", "one phase's search with PET-MAD, and its r²SCAN+rVV10 relaxations in our DFT code (96 atoms): 146 s on 8 vCPUs (AMD EPYC).", "one phase's r²SCAN+rVV10 relaxations in our DFT code as a clamped film, with starts and steps from PET-MAD (96 atoms): 178 s on 8 vCPUs (Intel Xeon).", "one route's r²SCAN+rVV10 relaxations and elastic bands in our DFT code, with starts and steps from PET-MAD (96 atoms): 1,549 s on 8 vCPUs (AMD EPYC 9755).", "r²SCAN+rVV10 single points in our DFT code, with a search for lower electronic states and Bader charges (96 atoms): 463 s on 8 vCPUs (AMD EPYC 9755).", "the phases, bands and saddle relaxed again in r²SCAN, in our DFT code, with steps from PET-MAD (96 atoms): 496 s on 8 vCPUs (AMD EPYC 9755).", "r²SCAN single points in our DFT code, with a search for lower electronic states (96 atoms): 193 s on 8 vCPUs (AMD EPYC 9755).", "the phases, bands and saddle relaxed again in PBEsol, in our DFT code, with steps from PET-MAD (96 atoms): 527 s on 8 vCPUs (AMD EPYC 9755).", "PBEsol single points in our DFT code, with a search for lower electronic states (96 atoms): 48 s on 8 vCPUs (AMD EPYC 9755).", "the phases, bands and saddle relaxed again in LDA, in our DFT code, with steps from PET-MAD (96 atoms): 513 s on 8 vCPUs (AMD EPYC 9755).", "LDA single points in our DFT code, with a search for lower electronic states (96 atoms): 49 s on 8 vCPUs (AMD EPYC 9755).", "HSE06 single points in our DFT code, with a search for lower electronic states (96 atoms): 26 s on one H100."]}